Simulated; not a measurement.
{"formula": "Y8P3Te3Se", "space_group": "R-3m", "property": "plasma frequency and Fermi velocity", "method": {"name": "r²SCAN+rVV10", "program": "The DFT code and BoltzTraP2 26.3.1", "known_error": "In our tests on 28 metals, its plasma frequencies missed the measured ones by 13% in the median and were mostly too high, most of all in the magnets Fe and FeSn, at 1.7 and 2.6 times the measured."}, "notes": ["BoltzTraP2 interpolated the bands from 1064 irreducible k-points. The sums over the Fermi surface are at 300 K, without spin–orbit coupling. The plasma frequency is Drude's, unscreened. All electrons are taken to have one mean free path λ, which isn't calculated. Correlations that make electrons heavier are left out."], "structure": {"cell": {"a": 8.172, "c": 20.689}, "sites": [["Y", "6c", 0, 0, 0.2363], ["Y", "18h", 0.1585, 0.8415, 0.0925], ["P", "9d", 0.5, 0, 0.5], ["Te", "9e", 0.5, 0, 0], ["Se", "3b", 0, 0, 0.5]], "relaxed_in": "r²SCAN+rVV10", "starting_structure": "a calculated one from the Alexandria database"}, "values": {"plasma_frequency_eV": 2.3, "rms_fermi_velocity_1e5_m_per_s": 3.67, "resistivity_times_mean_free_path_1e-16_ohm_m2": 39.0, "lowest_plasma_frequency_eV": 1.56, "highest_plasma_frequency_eV": 2.59, "resistivity_times_mean_free_path_along_best_axis_1e-16_ohm_m2": 31.6, "resistivity_times_mean_free_path_along_worst_axis_1e-16_ohm_m2": 72.7}, "ground_state": {"method": "r²SCAN+rVV10", "program": "dft", "energy_above_hull_meV_per_atom": 53, "magnetic_order": "none"}, "notes_on_the_results": {"notes": ["The plasma frequency is 2.59 eV in the ab plane and 1.56 along c, with a root mean square of 2.30. On their own k-mesh, these sums have 0.40 states per eV and atom at the Fermi level.", "The resistivity times λ is 31.6 × 10⁻¹⁶ Ω m² in the ab plane and 72.7 along c, with a harmonic mean of 39.0."]}, "run_times": {"this_property": ["r²SCAN+rVV10 single point with band energies, 9 runs (15 atoms, 5×5×5 k-mesh): from 8 s (bands at 32 k-points) to 68 s (bands at 1,064 k-points) on 16 vCPUs, summing to 4.7 min.", "BoltzTraP2, band interpolation and Boltzmann transport, 5 runs (15 atoms, 5 bands): from 2 s (189 irreducible k-points) to 8 s (1,064 irreducible k-points) on 4 vCPUs (Intel Xeon), summing to 21 s.", "Together these used 77 vCPU-minutes."]}}